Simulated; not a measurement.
{"defect": "interstitial Zn", "place": "0.3 Å into the amorphous In₃GaZn₂O₈ from interface 1, amorphous In₃GaZn₂O₈ under amorphous Al₂O₃", "stack": "amorphous Al₂O₃ on amorphous In₃GaZn₂O₈", "series": ["interstitial Zn in a stack of amorphous Al₂O₃ on amorphous In₃GaZn₂O₈, by its depth at interface 1, amorphous In₃GaZn₂O₈ under amorphous Al₂O₃"], "model": "The clean cell has 270 atoms and is 11.0 × 11.0 Å in the plane. It repeats 15 Å of amorphous In₃GaZn₂O₈ and 12 Å of amorphous Al₂O₃, with no vacuum. The periodic stack has 15 Å of amorphous In₃GaZn₂O₈ and 12 Å of amorphous Al₂O₃, with two abrupt interfaces and no hydrogen. Both glasses were melted and quenched together, with walls to keep their cations from mixing, on the learned potential NEP89, and then annealed on the learned potential PET-MAD, while a restraint kept the layers from polarising along the normal. This one was chosen from 8 that r²SCAN relaxed, by their energies, gaps, built-in fields and odd coordinations. It was quenched as InGaZnO₄, and In then replaced half of the Ga, evenly in depth and on the sites with more neighbours. r²SCAN aged it by keeping whichever of 882 local disturbances lowered it, and relaxed its atoms and its period at a fixed area. The glass rearranged on that replacement, with atoms moving by up to 2.1 Å, so a site may have other neighbours than in the InGaZnO₄ stack. It is one model of many possible local structures.", "method": "Plane-wave PAW DFT in our DFT code, with waves that fade out about a cutoff of 510 eV and end at 561, the one k-point (¼, ¼, ¼) and 0.01 eV of Gaussian smearing. The meta-GGA r²SCAN and the screened hybrid HSE06 each relaxed all the atoms, at a fixed lattice. The learned potential PET-MAD, which knows no charge, relaxed 82 starts near this site and proposed 32 forms. Rough neutral single points, and then the relaxed states' orbitals, suggested which charges could be stable with the Fermi level between about -0.1 and 3.9 eV on HSE06's scale below. No charge past ±4 was tried, nor past ±2 in a cell that differs from the clean one only by an O atom or an added H. r²SCAN relaxed the likeliest forms, and some that were built by rule, with the charge +2 or 0. In each charge that it held, it also relaxed any new form among the lowest two that another learned potential found from those forms and 32 or more distortions. That search had two rounds, whose starts and forms are counted together, repeats included. The second had more and other distortions, and handed up to twice as many forms to r²SCAN. HSE06 relaxed the lowest of them and further starts, with the charge +2. Each charge's lowest state was then solved again, in every functional, with a free spin and a search for lower electronic states. A charge counts only if it stays at the defect. Its periodic images are removed by this study's own solution of Komsa and Pasquarello's model, with a Gaussian charge and a fitted dipole between layers of calculated permittivity, lined up at the far atoms. As a check, HSE06 relaxed each state again in a cell of twice the area, without that search. A layer's band edges are calculated apart, in the same functional on a k-mesh, and lined up by the potential at its inner atoms. They are the bulk material's, and lack a thin layer's confinement, though a monolayer's are those of the lone sheet. A crystal's have r²SCAN's shift from spin–orbit coupling, which nothing else has, and a glass's lie in the tails of its bands. No energy has vibrations or temperature.", "known_errors": "Against 10 measured levels of dangling bonds at Si and SiC under SiO₂, HSE06 was 0.58 eV off on average (28% of the gap). That failed our check, as it did no better between like cases than predicting no change. On Si its +1/0 levels were on average 0.31 eV too low (28%), and its 0/−1 levels 0.13 eV too high (12%). On SiC those of a C adatom over a second-layer C, which may not be the measured centre, were 2.01 eV too high (62%). Against 46 measured levels of main-group defects in bulk crystals, placed in the middle of such stacks' channels, HSE06 gave a value for 43, and was 0.13 eV off on average (7% of the gap). That missed our marks, but beat predicting no change between like cases. Against 24 measured levels of transition metals placed likewise, HSE06 was 0.18 eV off on average (13% of the gap). That passed our check. Against 9 measured levels in insulators, which are less surely assigned, HSE06 gave a value for 7, and was 0.54 eV off on average (8% of the insulator's calculated gap), mostly too low. That missed our marks, but beat predicting no change between like cases. Against 36 measured valence offsets at insulators, HSE06 was 0.73 eV off on average (36% of their size), mostly too low. That missed our marks, but beat predicting no change between like cases. HSE06's isotropic hyperfine couplings were a median of 22% from 9 measured ones. That missed our marks, but beat predicting no change between like cases. A 4×4 k-mesh moved r²SCAN's formation energies of seven defects by up to 0.03 eV (about 1%) in a stack on Si that is 12 Å wide, and a Si vacancy's by 0.18 eV (about 5%) in one of 11 Å. The search for forms had one round unless the method says two, and it can miss a lower one, above all in a glass. After one round, a harder search put some charge over 0.1 eV lower in r²SCAN in 18 of 70 random defects, by 0.55 eV on average (19% of those formation energies) and up to 1.3. After two, a third round did so in 8 of 50 others, by 0.47 eV on average (23% of those formation energies) and up to 1.0. A state with fewer than two unpaired electrons had our DFT code's light search for lower electronic states, and its standard one lowered none of 180 such states. In 139 defects, VASP's r²SCAN levels on the same structures differed by 0.02 eV on average (0.8% of the first layer's HSE06 gap).", "notes": ["A cell of twice the area moves HSE06's energy of charge +2 by +0.16 eV, so the values aren't converged to better than that.", "Other charges were tried only in r²SCAN, which gave none that HSE06 took up. This cell can't show a shallow level.", "In HSE06 the valence band of amorphous Al₂O₃ reaches into the gap of amorphous In₃GaZn₂O₈, to 0.17 eV, so a level or a Fermi level under that lies in that band."], "conventions": "Edges, levels and orbitals count from each functional's own valence edge of amorphous In₃GaZn₂O₈, where that layer comes nearest to the defect. A formation energy has the Fermi level there, and exchanges atoms with hcp Zn. A solid element has its r²SCAN structure, a dense k-mesh, and no spin unless it's Cr, Mn, Fe, Co or Ni. A hybrid's energy for a metal is a doubtful zero, as the program often warned there of an unstable state, and its search lowered Co and Ni by 0.1 to 0.3 eV an atom. Atoms keep their numbers in the clean stack. The near atoms' places count from the defect's centre, with z across the layers. Each is at its periodic image nearest that, so a bond may cross the cell's edge. An IAO charge is an atom's charge in our DFT code's intrinsic atomic orbitals.", "band_edges_eV": {"HSE06": {"amorphous In₃GaZn₂O₈": {"valence": 0.0, "conduction": 2.26}, "amorphous Al₂O₃": {"valence": 0.17, "conduction": 5.61}}, "HISS": {"amorphous In₃GaZn₂O₈": {"valence": 0.0, "conduction": 3.19}, "amorphous Al₂O₃": {"valence": 0.08, "conduction": 6.59}}, "TASK": {"amorphous In₃GaZn₂O₈": {"valence": 0.0, "conduction": 2.07}, "amorphous Al₂O₃": {"valence": 0.06, "conduction": 6.17}}, "r²SCAN": {"amorphous In₃GaZn₂O₈": {"valence": 0.0, "conduction": 1.18}, "amorphous Al₂O₃": {"valence": 0.16, "conduction": 4.53}}}, "lowest held charges as the Fermi level rises through the gap of amorphous In₃GaZn₂O₈": {"HSE06": ["+2"], "HISS": ["+2"], "TASK": ["+2"], "r²SCAN": ["+2"]}, "charge_states": [{"charge": "+2", "formation_energy_eV": {"HSE06": -4.57, "HISS": -5.56, "r²SCAN": -3.01}, "in_HSE06": {"net_spin_moment_mu_B": 0, "atoms": [{"atom": "Zn271", "bonds_angstrom": {"O246": 1.875, "O240": 1.939, "O204": 1.944}, "bond_angles_degrees": [85.4, 115.5, 127.8], "iao_charge": 1.54}, {"atom": "In40", "bonds_angstrom": {"O78": 2.074, "O130": 2.077, "O103": 2.143, "O90": 2.143, "O246": 2.286}, "iao_charge": 1.26, "iao_charge_in_the_clean_stack": 1.28}, {"atom": "O105", "bonds_angstrom": {"Al149": 1.745, "Al169": 1.761, "Al153": 2.009}, "bond_angles_degrees": [91.9, 119.1, 121.1], "iao_charge": -0.92, "iao_charge_in_the_clean_stack": -0.91}, {"atom": "Zn47", "bonds_angstrom": {"O216": 1.961, "O246": 1.97, "O226": 2.015, "O268": 2.049}, "bond_angles_degrees": [78.4, 96.1, 97.4, 114.1, 128.8, 144.6], "iao_charge": 1.52, "iao_charge_in_the_clean_stack": 1.53}, {"atom": "O240", "bonds_angstrom": {"Al164": 1.81, "Al153": 1.9, "Zn271": 1.939, "Al172": 2.154}, "bond_angles_degrees": [90.8, 93.0, 107.6, 114.2, 121.9, 123.4], "iao_charge": -0.95, "iao_charge_in_the_clean_stack": -0.94}], "new_bonds_angstrom": {"Ga18–O129": 2.05, "Zn47–O268": 2.05, "O105–Al153": 2.01, "Al172–O221": 1.99, "O204–Zn271": 1.94, "O240–Zn271": 1.94, "O246–Zn271": 1.87}, "broken_bonds_angstrom": {"In40–O105": 3.12, "Zn47–O240": 3.18}, "largest_move_of_a_host_atom_angstrom": {"within 5 Å": 0.99, "beyond": 0.31}, "included_correction_for_periodic_images_eV": 0.25, "near_atoms_angstrom": {"Zn271": [0.0, 0.0, 0.0], "O246": [0.3, 1.11, -1.48], "O240": [0.21, 0.44, 1.88], "O204": [-1.87, -0.32, 0.44], "O253": [-0.57, -1.52, -1.84], "Zn47": [1.43, 2.3, -0.4], "Ga8": [-2.04, -1.77, -0.78], "O105": [-1.51, 2.35, 0.41], "Al172": [-1.68, -0.5, 2.34], "Ga18": [0.4, -0.26, -2.89], "Al149": [-2.74, 1.19, -0.02], "Al153": [-0.49, 2.19, 2.13], "Al164": [1.76, -0.13, 2.61], "O101": [2.43, -1.37, 1.47], "O216": [2.96, 1.08, -0.27], "O61": [-0.72, -1.96, 2.42], "Ga11": [3.13, -0.78, -0.2], "O226": [1.29, 2.75, 1.56], "O130": [-2.77, 1.27, -1.77], "In40": [-1.22, 2.31, -2.69], "O78": [-0.85, 0.71, -3.96], "O268": [0.87, 4.27, -0.46], "Al169": [-2.0, 4.0, 0.79], "O103": [0.58, 3.27, -3.32], "O90": [-2.06, 3.98, -3.74]}}, "change of HSE06's formation energy in a cell of twice the area, eV": 0.16, "higher_forms_without_the_electronic_search": {"HSE06": [{"eV_higher": 0.08, "net_spin_moment_mu_B": 0, "new_bonds_angstrom": {"Ga18–O129": 2.08, "Zn47–O268": 2.03, "Al172–O221": 2.02, "O204–Zn271": 1.94, "O240–Zn271": 1.95, "O246–Zn271": 1.86}, "broken_bonds_angstrom": {"Zn47–O240": 3.16}}], "r²SCAN": [{"eV_higher": 0.07, "net_spin_moment_mu_B": 0, "new_bonds_angstrom": {"Zn47–O268": 2.04, "Al172–O221": 2.02, "O204–Zn271": 1.95, "O240–Zn271": 1.95, "O246–Zn271": 1.86}}, {"eV_higher": 0.33, "net_spin_moment_mu_B": 0, "new_bonds_angstrom": {"Zn47–O268": 1.97, "O115–Al182": 2.21, "O204–Zn271": 2.02, "O216–Zn271": 2.02, "O240–Zn271": 2.03, "O246–Zn271": 1.94}, "broken_bonds_angstrom": {"Al179–O216": 3.04}}, {"eV_higher": 0.39, "net_spin_moment_mu_B": 0, "new_bonds_angstrom": {"Zn44–O104": 2.22, "O74–Zn271": 1.96, "O129–Zn271": 2.06, "O193–Zn271": 1.92, "O253–Zn271": 1.89}, "broken_bonds_angstrom": {"Ga18–O129": 2.85}}, {"eV_higher": 0.59, "net_spin_moment_mu_B": 0, "new_bonds_angstrom": {"Zn44–O104": 2.13, "O74–Zn271": 2.05, "O83–Zn271": 2.14, "O193–Zn271": 1.93, "O253–Zn271": 1.92}, "broken_bonds_angstrom": {"In3–O74": 2.52, "In29–O104": 2.63}}]}}], "charges_tried_and_not_held": {"r²SCAN": {"0": "an electron lay in the stack's own empty states, wholly or in part"}}, "agreement_of_the_functionals": {"formation_energies_of_one_sign": "1 of 1"}, "run_times": ["r²SCAN relaxation in our DFT code (270 atoms): 64 s on 16 vCPUs (AMD EPYC).", "search of the defect's forms with the learned potential PET-MAD, 2 runs (271 atoms): 320 to 475 s each on 16 vCPUs (AMD EPYC, Intel Xeon).", "r²SCAN single point with a search for lower states in our DFT code (270 atoms): 129 s on 16 vCPUs (AMD EPYC).", "r²SCAN rough single points on the proposed forms in our DFT code, 8 runs (271 atoms): 153 to 202 s each on 16 vCPUs (AMD EPYC 9755, Intel Xeon 6975P-C).", "r²SCAN relaxation in our DFT code, 10 runs (270 to 271 atoms): 12 to 25 s each on one H100.", "relaxations with a learned potential, and not DFT, 2 runs (271 atoms): 12 to 20 s each on one shared H100.", "r²SCAN single point with a search for lower states in our DFT code, 2 runs (271 atoms): 13 to 17 s each on one H100.", "HSE06 relaxation in our DFT code, 2 runs (270 to 540 atoms): 25 to 32 s each on one H200.", "HSE06 single point with a search for lower states in our DFT code (270 atoms): 598 s on 32 vCPUs (AMD EPYC).", "HSE06 relaxation in our DFT code, 3 runs (271 to 541 atoms): 17 to 43 s each on one H100.", "HSE06 single point with a search for lower states in our DFT code (271 atoms): 39 s on one H100.", "HISS single point with a search for lower states in our DFT code (271 atoms): 55 s on one H100.", "HISS single point with a search for lower states in our DFT code (270 atoms): 909 s on 32 vCPUs (Intel Xeon).", "TASK single point with a search for lower states in our DFT code (271 atoms): 13 s on one H100.", "TASK single point with a search for lower states in our DFT code (270 atoms): 136 s on 16 vCPUs (AMD EPYC)."]}